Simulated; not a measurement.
{"formula": "ZnInGaO4", "space_group": "R3m", "property": "point defect", "of": {"defect": "interstitial K"}, "method": {"name": "DD-RSH-CAM supercell at one k-point, with the atoms relaxed from where r²SCAN left them after a search in PBEsol, and corrected for its size, with r²SCAN's changes of energy in a larger supercell of 175 atoms", "program": "VASP 6.6.1, with our DFT code for the band gap and the permittivities, and pydefect 0.10.1 for the correction", "known_error": "This sort of defect wasn't checked systematically, but donors' levels deeper than 0.1 eV were 0.4 eV from measured ones on average, and anion vacancies' 0.2 eV; those tests had no larger supercell and no relaxation in the hybrid. This method failed a later check on impurities of many sorts, though it would have passed without the cases in Ge. It missed 6 of 24 measured levels, and we allowed at most a fifth. With each missed one put at a band edge, it was off by 19% of the gap on average, and a guess of mid-gap by 28%. That leaves out 82 more, which it hadn't settled or hadn't been run for. Of the 17 in hosts other than Ge it missed 3, and was off by 14%, against that guess's 25%."}, "notes": ["Charges from +1 to −1 were calculated, in a supercell of 63 atoms whose images lie 9.9 Å apart. There, at one mean-value k-point, away from Γ, VASP relaxed 21 defect structures with PBEsol, and then, with r²SCAN, the best at each charge that the defect held. A relaxation stops, often at its first step in the second functional, once it is predicted to gain under 4 meV more in the first or 8 meV in the second, and that gain is counted. One that runs out of steps may have up to 50 meV left. The size correction (after Kumagai and Oba) uses a static permittivity of 9.4 to 13.0 by axis.", "Only its likeliest places were calculated, so a lower one may have been missed. Only the nearest neighbours are listed, so longer bonds may be left out.", "The remaining notes are on the crystal's structure and ground state.", "The gap of an oxide of Zn, Cd, In or tetravalent Sn in r²SCAN is often half the real one."], "caution": "Some of these results are doubtful; see the notes after them.", "values": {"host_band_gap_eV": 4.47, "stable_charges": [1, 0], "transition_levels": [{"charges": "+1/0", "above_valence_band_eV": 4.44, "below_conduction_band_eV": 0.03, "kind": "shallow donor"}]}, "structure": {"cell": {"a": 3.311, "c": 25.764}, "sites": [["Zn", "3a", 0, 0, 0], ["In", "3a", 0, 0, 0.2157], ["Ga", "3a", 0, 0, 0.4316], ["O", "3a", 0, 0, 0.0977], ["O", "3a", 0, 0, 0.3553], ["O", "3a", 0, 0, 0.5074], ["O", "3a", 0, 0, 0.9235]], "relaxed_in": "r²SCAN", "starting_structure": "a calculated one from the Materials Project"}, "ground_state": {"method": "r²SCAN", "program": "our DFT code", "energy_above_hull_meV_per_atom": 22, "magnetic_order": "none"}, "notes_on_the_results": {"notes": ["VASP then relaxed the perfect cell and two of the defect's structures in DD-RSH-CAM, on the same lattice. The perfect cell's atoms moved by up to 0.02 Å, which gained 0.05 eV, and the defect's structures were given the same moves beforehand. The valence-band top is the perfect cell's highest level, moved by r²SCAN's step from its k-point to the true top. The gap of 4.47 eV is DD-RSH-CAM's by our DFT code on r²SCAN's structure, plus the 0.05 eV by which relaxing widened it at the cell's k-point. DD-RSH-CAM's share of exact exchange falls from 100% at short range to 24% at long range, which is the inverse of the crystal's electronic permittivity, and is half way between at 0.3 Å.", "With r²SCAN, VASP also relaxed the states that are stable or nearly so in a larger supercell, of 175 atoms whose images lie 12.8 Å apart, and corrected them likewise. That changed their energies by −0.46 eV at +1. DD-RSH-CAM wasn't run in that cell, and its energies at those charges are given the same changes.", "As the Fermi level rises through the gap, the defect's charge goes from +1 to 0. (+1/0) is shallow: no deeper state of its electron was found, and a hydrogen-like model with a calculated band mass of 0.23 free-electron masses binds it by roughly 0.029 eV. No negative state was found to be stable in the gap.", "Counting from the valence-band top, the study from r²SCAN's energies, in HSE06's gap of 3.0 eV, has (+1/0) shallow, about 0.029 eV from the conduction-band bottom by a hydrogen-like model.", "At a charge of +1, it has 4 O at 2.28 to 2.77 Å and 2 Zn at 2.50 to 2.58 Å, and one Zn atom has moved 1.7 Å away from it.", "In DD-RSH-CAM some of the charge is in a band at a charge of 0, so that state is left out.", "The defect's own relaxation in DD-RSH-CAM gained 0.07 eV at +1.", "These further numbers aren't settled. A state at a charge of 0 isn't counted, since some of the charge is in a band. If it is counted, then by DD-RSH-CAM's own states, at +1 and 0, (+1/0) lies 0.69 eV inside the conduction band. The energy of so spread an electron depends on the cell. At its one k-point, the perfect crystal's lowest empty level lies 0.99 eV above the conduction-band bottom, and the electron gains up to 0.48 eV by exchange with itself.", "A shallow level's depth isn't the hybrid's own, since the model takes its mass and permittivity from the study in r²SCAN. In our tests on nine oxides of Zn, Cd or main-group metals, DD-RSH-CAM's gap was always wider than the measured one, by 0.7 eV on average. So this gap may be too wide, and levels may lie nearer one edge or both than is given.", "The functionals r²SCAN, HSE06 and DD-RSH-CAM agree that this defect can turn positive (a donor level), and that it is stable at a charge of +1 and 0. A level counts here however deep it is, and needn't dope the crystal. The one level that can be compared is (+1/0): r²SCAN, HSE06 and DD-RSH-CAM make it shallow by the same hydrogen-like model, and differ by under 1% of the gap. These results aren't independent: each hybrid starts from r²SCAN's structures and spins and tries no other charge, and r²SCAN takes HSE06's band edges.", "Across a series of dopants between the atoms in this crystal, r²SCAN, HSE06 and DD-RSH-CAM agree on the trend of the levels that all three give as values. Among 9 dopants, 10 pairs of those levels have the same charges and lie at least 5% of the gap apart in some functional, and all three put 10 of these pairs in the same order. That leaves out any level that one of them doesn't settle, on which they may agree less. On whether a dopant can turn positive, negative, both or neither anywhere in the gap, they agree for 8 of the 9 whose stable charges all three give."]}, "run_times": {"this_property": ["Our DFT code, r²SCAN DFPT permittivity and Born charges with their ground state (7 atoms, 256 k-points, further k-points of its own for the field's response): 12 s on 16 vCPUs (AMD EPYC).", "Our DFT code, RPA@r²SCAN dielectric matrix at one q-point with its ground state (7 atoms, 16 k-points, 732 empty bands, 150 eV screening cutoff): 9 s on 4 vCPUs (AMD EPYC).", "Our DFT code, DD-RSH-CAM single point (7 atoms, 121 k-points): 15 s on 16 vCPUs (AMD EPYC).", "Our DFT code, DD-RSH-CAM's screened stand-in single point with band energies (7 atoms, 121 k-points, bands at 3 k-points): 36 s on 16 vCPUs (AMD EPYC).", "Our DFT code, r²SCAN single point (7 atoms, 121 k-points): 4 s on 4 vCPUs (AMD EPYC).", "Our DFT code, HSE06 single point with band energies (7 atoms, 121 k-points, bands at 3 k-points): 31 s on 16 vCPUs (AMD EPYC).", "Our DFT code, r²SCAN single point with band energies (7 atoms, 432 k-points, bands at 4 k-points): 5 s on 4 vCPUs (AMD EPYC).", "Our DFT code, r²SCAN DFPT Γ-point phonons, permittivity and Born charges with their ground state (7 atoms, 256 k-points, further k-points of its own for the field's response): 15 s on 16 vCPUs (AMD EPYC).", "pydefect, finite-size charge corrections, 22 runs: 2 to 3 s each on 4 vCPUs (AMD EPYC), summing to 53 s.", "Its runs, timed or not, include those on the perfect crystal, and the semilocal search for the defect's structures."]}}